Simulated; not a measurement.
{"title": "Selective deposition: the packing of a layer of MeSO₃H [methanesulfonic acid] on bare Ru(0001)", "series": [{"series": "Selective deposition: a layer of MeSO₃H [methanesulfonic acid] on each surface", "what_changes": "the surface"}, {"series": "Selective deposition: a layer of each inhibitor on bare Ru(0001)", "what_changes": "the inhibitor"}], "layer": "a layer of CH₃SO₃ from MeSO₃H, held by O–Ru bonds", "equation": "MeSO₃H → CH₃SO₃* + ½ H₂", "notation": "A star marks what is bound to the surface.", "method": {"slab": "The slab was cut from the bulk crystal, with 4 atomic layers. The lowest 2 are held at the bulk's places. Its pattern was then repeated in a wider cell. For this record DFT relaxed all but the 50 held atoms of the slab's 100 (Ru₁₀₀), in a periodic cell of 13.49 by 13.49 Å at 120° (1.57 nm²) that is 25 Å high.", "dft": "Plane-wave PAW DFT, with a cutoff of 540 eV (around which the plane waves fade out), a 2×2 mesh of k-points shifted from Γ by 0.5 and 0.5 of a step, Gaussian smearing of 0.2 eV and a dipole correction. Each gas is one molecule in a box, at the same cutoff. Structures were converged on r²SCAN+rVV10's own forces, nearly always to 0.04 eV/Å, and to 0.1 unless a doubt says otherwise, by our optimiser, in which a learned potential only chooses the next point. Each energy is then a single point with a search for lower electronic states, magnetic ones included. The values in optB88-vdW, rev-vdW-DF2 and RPBE are such single points on r²SCAN+rVV10's structures, and not those methods' own minima or saddles. RPBE has no dispersion term, so can put a state that dispersion binds, as it does a large adsorbed molecule, far too high.", "form": "Its form is the product of a first reaction on the clean face: scission of its O–H bond. Our rule on r²SCAN+rVV10's rates picked it as the likeliest to last, of the forms that were calculated. The hydrogen that it leaves on the face is taken to go as H₂, with no barrier calculated. The fragment may well go on to lose more, which this layer leaves out.", "search": "Molecules were added one at a time, from 966 starts in all, which the potential PET-MAD (PET-MAD-S 1.6, learned from r²SCAN without spin), with D3(BJ) added, relaxed and ranked. The molecules could change their sites, and evenly spaced starts were tried too. The best were also annealed from 450 K with a second learned potential. At each listed coverage DFT took a few steps from the best few of each search, and relaxed the lowest. A lower packing may exist."}, "known_errors": ["This method's transition states missed our check against measurements: r²SCAN+rVV10 put 18 of 19, mostly of small molecules on silicon and metals, lower against the gas than experiments do, and was off by 0.38 eV on average (76% of their mean size, or 3.7 decades in a rate at 250 °C), and rev-vdW-DF2 by 0.30 eV (59%). A second check judged r²SCAN+rVV10's mean errors by pass marks that we fixed beforehand. Its measurements are mostly of small molecules, and its desorptions mostly of weakly bound ones, near 200 K. The 55 free-energy barriers to desorption from metals were 22% off, mostly too high, which passes, but is no better than guessing one value for all (rev-vdW-DF2 was 30% off, mostly too low, and misses). Without Au and Ag r²SCAN+rVV10's error is 32%, which would miss. The 31 on bare oxides and graphite were 18% off, which passes (rev-vdW-DF2 was 29% off, and misses). The 20 prefactors of desorption were 1.5 decades off, mostly too high, which only just passes, but is no better than guessing one value for all. The 16 free-energy barriers to a first reaction on metals were 26% off, mostly too low, which misses (rev-vdW-DF2 was 26% off, mostly too low, and misses). The 14 free-energy barriers to a layer's decomposition on metals were 51% off, mostly too high, which misses, and is no better than guessing one value for all (rev-vdW-DF2 was 50% off, and misses). The worst was four times too high, in a perfect layer that left its fragments no free site, and 3 more layers gave no value. The 10 chances that a precursor reacts at a collision were 4.2 decades off, too high in 8, which misses, and is no better than guessing one value for all (rev-vdW-DF2 was 4.0 decades off, too high in 8, and misses). About half of those references are our estimates from the dose that saturates a face, whereas the calculation is for its best site. The 12 chances that H₂ or CH₄ reacts at a collision with a metal were 1.6 decades off, too high in 12, which passes (rev-vdW-DF2 was 1.0 decades off, too high in 10, and passes). The 43 full layers' densities were 27% off, which misses. On metals the outcome was right for 42 of 43 molecules that react on heating, and 18 of 27 that leave whole, which misses. Another 5 of its slowest cases hadn't ended. No rate was checked for a precursor of Mo, Ru or Hf, on a native oxide, or for any precursor on a layer.", "Of 30 random early layers that were searched again, twice as hard and from another seed, 28 (nine on conductors) were compared in r²SCAN+rVV10, as the other two had since been given another form. The full layer's count changed in 10 (36%), by one molecule in seven and by two in three, so its density is rough. At the same coverage the mean energy of adding moved by 0.05 eV on average (4% of its mean size), either way. The first molecule's moved by over 0.1 eV in five, and by 0.69 eV (32%) at most.", "Every molecule takes one form, that of the first on the clean face, and counts only if it lies about as close to the face as that. Later reactions, such as further bonds to the face or cross-links, are left out, as are the barriers to adding each molecule. The cell holds a whole number of molecules, so the density comes in steps of 0.63 per nm². A real layer has disorder and gaps that so small a cell can't show.", "Energies are electronic ones, extrapolated to no smearing, with no zero-point, thermal or entropy terms and no spin–orbit coupling. They hold for this slab and coverage, and the slab's size wasn't varied for this case.", "These are calculated steps on ideal slabs, and no forecast of whether or where a film grows, even where the methods agree. A rule that we built on such steps called 22 of 50 published cases of selective deposition rightly (44%), where always saying “no selectivity” gets 25."], "coverages": {"about": "An energy of adding is the equation's, for each molecule that was added since the row before, and is negative where that is favourable. Heights are those of each molecule's top atom above the clean face's four highest heavy atoms. The hidden share and the widest opening (a circle's diameter) are of the molecules' van der Waals spheres, seen from straight above. The spacing is the mean distance to the nearest molecule's foot. Charges are Bader's, for each molecule's largest fragment. All but the energies are r²SCAN+rVV10's.", "in_order": [{"molecules": 0, "per_nm2": 0.0, "dipole_e_Å": 0.04, "work_function_eV": 5.14}, {"molecules": 1, "per_nm2": 0.6, "energy_of_adding_eV": {"r²SCAN+rVV10": -2.24, "rev-vdW-DF2": -1.87, "optB88-vdW": -1.96, "RPBE": -0.77}, "bonds_to_the_face": {"O–Ru": {"for_each_molecule": 3.0, "mean_Å": 2.2}}, "heights_Å": [4.7], "spacing_Å": 13.5, "hidden_share": 0.13, "widest_opening_Å": 11.0, "charge_e": -0.65, "dipole_e_Å": 0.72, "work_function_eV": 4.35}, {"molecules": 2, "per_nm2": 1.3, "bonds_to_the_face": {"O–Ru": {"for_each_molecule": 3.0, "mean_Å": 2.2}}, "heights_Å": [4.7, 4.7], "spacing_Å": 4.3, "hidden_share": 0.26, "widest_opening_Å": 8.3, "charge_e": -0.65, "dipole_e_Å": 1.22, "work_function_eV": 3.75}, {"molecules": 3, "per_nm2": 1.9, "bonds_to_the_face": {"O–Ru": {"for_each_molecule": 3.0, "mean_Å": 2.2}}, "heights_Å": [4.7, 4.7, 4.7], "spacing_Å": 4.8, "hidden_share": 0.38, "widest_opening_Å": 6.3, "charge_e": -0.66, "dipole_e_Å": 1.64, "work_function_eV": 3.25}, {"molecules": 4, "per_nm2": 2.5, "bonds_to_the_face": {"O–Ru": {"for_each_molecule": 3.0, "mean_Å": 2.2}}, "heights_Å": [4.7, 4.7, 4.7, 4.7], "spacing_Å": 4.5, "hidden_share": 0.51, "widest_opening_Å": 6.3, "charge_e": -0.66, "dipole_e_Å": 1.98, "work_function_eV": 2.85}, {"molecules": 5, "per_nm2": 3.2, "bonds_to_the_face": {"O–Ru": {"for_each_molecule": 3.0, "mean_Å": 2.21}}, "heights_Å": [4.7, 4.7, 4.7, 4.7, 4.7], "spacing_Å": 4.7, "hidden_share": 0.63, "widest_opening_Å": 4.6, "charge_e": -0.66, "dipole_e_Å": 2.25, "work_function_eV": 2.51}, {"molecules": 6, "per_nm2": 3.8, "bonds_to_the_face": {"O–Ru": {"for_each_molecule": 3.0, "mean_Å": 2.21}}, "heights_Å": [4.7, 4.7, 4.7, 4.7, 4.7, 4.7], "spacing_Å": 4.7, "hidden_share": 0.75, "widest_opening_Å": 4.4, "charge_e": -0.66, "dipole_e_Å": 2.49, "work_function_eV": 2.21}, {"molecules": 7, "per_nm2": 4.4, "bonds_to_the_face": {"O–Ru": {"for_each_molecule": 3.0, "mean_Å": 2.21}}, "heights_Å": [4.7, 4.7, 4.7, 4.7, 4.7, 4.7, 4.7], "spacing_Å": 4.5, "hidden_share": 0.86, "widest_opening_Å": 2.1, "charge_e": -0.66, "dipole_e_Å": 2.68, "work_function_eV": 1.98}, {"molecules": 8, "per_nm2": 5.1, "bonds_to_the_face": {"O–Ru": {"for_each_molecule": 3.0, "mean_Å": 2.2}}, "heights_Å": [4.6, 4.7, 4.7, 4.7, 4.7, 4.7, 4.7, 4.7], "spacing_Å": 4.1, "hidden_share": 0.95, "widest_opening_Å": 2.5, "charge_e": -0.65, "dipole_e_Å": 2.75, "work_function_eV": 1.88}, {"molecules": 9, "per_nm2": 5.7, "is": "the full layer", "bonds_to_the_face": {"O–Ru": {"for_each_molecule": 2.8, "mean_Å": 2.18}}, "heights_Å": [4.6, 4.6, 4.7, 4.7, 4.7, 4.7, 4.8, 4.8, 5.6], "spacing_Å": 4.1, "hidden_share": 0.99, "widest_opening_Å": 0.2, "charge_e": -0.63, "dipole_e_Å": 2.1, "work_function_eV": 2.64}, {"molecules": 10, "per_nm2": 6.3, "is": "one more than the full layer", "bonds_to_the_face": {"O–Ru": {"for_each_molecule": 2.4, "mean_Å": 2.14}}, "heights_Å": [4.6, 4.6, 4.7, 4.7, 4.8, 4.8, 4.8, 5.4, 5.4, 5.6], "spacing_Å": 3.6, "hidden_share": 1.0, "widest_opening_Å": 0.2, "charge_e": -0.62, "dipole_e_Å": 1.05, "work_function_eV": 3.85}]}, "full_layer": {"criterion": "By our own criterion the layer is full once further molecules would each gain over 1.4 eV less than the first, on average. That is, roughly and within bounds of our own, how much more weakly a molecule could bind and still be taken up and stay at 200 °C.", "molecules": 9, "per_nm2": 5.7, "count_by_each_method_among_the_listed_coverages": {"r²SCAN+rVV10": 9, "rev-vdW-DF2": 9, "optB88-vdW": 9, "RPBE": 7}}, "values": [{"quantity": "the energy of adding the first molecule", "eV": {"r²SCAN+rVV10": -2.24, "rev-vdW-DF2": -1.87, "optB88-vdW": -1.96, "RPBE": -0.77}, "agreement": "The slab's 3 methods with dispersion agree on the sign, and span 0.37 eV, or 17% of r²SCAN+rVV10's value. RPBE, without dispersion, has the same sign as r²SCAN+rVV10."}, {"quantity": "the mean energy of adding a molecule, up to the full layer", "eV": {"r²SCAN+rVV10": -2.1, "rev-vdW-DF2": -1.69, "optB88-vdW": -1.82, "RPBE": -0.15}, "agreement": "The slab's 3 methods with dispersion agree on the sign, and span 0.41 eV, or 20% of r²SCAN+rVV10's value. RPBE, without dispersion, has the same sign as r²SCAN+rVV10."}], "notes": ["On a 3×3 mesh of k-points, r²SCAN+rVV10 moves the first molecule's energy by +0.01 eV (0%).", "On a 3×3 mesh of k-points, r²SCAN+rVV10 moves the full layer's mean energy by +0.00 eV (0%)."], "structure": {"about": "The full layer as r²SCAN+rVV10 relaxed it, in Å, without the hydrogens on carbon. The vacuum lies along +z.", "cell_in_the_plane": [[13.49, 0.0], [-6.74, 11.68]], "molecules": ["C 1.34 6.80 16.58; S 1.35 6.92 14.83; O 0.15 7.65 14.40; O 2.59 7.65 14.47; O 1.37 5.51 14.39", "C -5.62 9.46 16.58; S -5.48 9.39 14.83; O -6.71 10.08 14.38; O -4.25 10.08 14.41; O -5.45 7.96 14.47", "C 2.90 10.74 16.62; S 2.76 10.85 14.87; O 2.77 12.28 14.52; O 3.97 10.14 14.41; O 1.50 10.19 14.50", "C -1.35 2.34 16.60; S -1.34 2.34 14.84; O -2.60 2.99 14.45; O -0.15 3.10 14.46; O -1.28 0.92 14.45", "C 2.74 1.58 16.62; S 2.71 1.59 14.86; O 3.93 0.86 14.46; O 1.47 0.89 14.48; O 2.72 3.00 14.46", "C 7.03 2.63 16.59; S 6.85 2.44 14.84; O 5.59 3.11 14.49; O 8.06 3.12 14.37; O 6.81 1.01 14.50", "C 5.88 -0.31 16.84; S 5.26 -1.81 16.12; O 3.90 -1.88 16.64; O 5.36 -1.62 14.66; O 6.12 -2.85 16.67", "C -2.78 6.33 16.61; S -2.74 6.24 14.86; O -2.71 7.64 14.42; O -1.51 5.51 14.50; O -3.96 5.52 14.45", "C 5.39 6.24 16.61; S 5.40 6.24 14.85; O 6.66 5.59 14.47; O 4.21 5.46 14.46; O 5.33 7.65 14.46"], "atoms_of_the_face_that_they_are_bonded_to": "Ru 12.15 0.77 12.28; Ru 9.45 0.78 12.30; Ru 6.75 0.78 12.31; Ru 4.06 0.77 12.30; Ru 1.35 0.78 12.29; Ru 10.78 3.11 12.28; Ru 8.11 3.12 12.25; Ru 5.40 3.12 12.29; Ru 2.70 3.12 12.29; Ru 0.00 3.12 12.28; Ru 9.43 5.45 12.28; Ru 6.75 5.46 12.28; Ru 4.05 5.44 12.29; Ru 1.35 5.43 12.27; Ru -1.35 5.45 12.29; Ru 8.09 7.78 12.28; Ru 5.39 7.79 12.28; Ru 2.70 7.78 12.28; Ru 0.01 7.78 12.28; Ru -2.70 7.79 12.29; Ru 6.73 10.13 12.26; Ru 4.05 10.11 12.27; Ru 1.34 10.12 12.31; Ru -1.35 10.11 12.39; Ru -4.05 10.12 12.28"}, "run_times": ["search for a layer's packing with the learned potential PET-MAD and D3(BJ), 10 runs (108 to 180 atoms): 175 to 1,113 s each on 32 vCPUs (AMD EPYC, Intel Xeon).", "r²SCAN+rVV10 relaxation, with the learned potential PET-MAD choosing the steps, 3 runs (100 to 164 atoms): 81 to 229 s each on 16 vCPUs (AMD EPYC, Intel Xeon).", "r²SCAN+rVV10 single point, with a search for lower electronic states, 13 runs (100 to 180 atoms): 1,472 to 3,433 s each on 16 vCPUs (AMD EPYC, Intel Xeon).", "anneals by molecular dynamics, and relaxations with a learned potential, and not DFT, 10 runs (108 to 180 atoms): 137 to 181 s each on one shared H100.", "r²SCAN+rVV10 start of a relaxation, with the learned potential PET-MAD choosing the steps, 47 runs (108 to 180 atoms): 125 to 847 s each on 16 vCPUs (AMD EPYC, Intel Xeon).", "r²SCAN+rVV10 relaxation of a molecule in the DFT code, with the learned potential PET-MAD choosing the steps, 2 runs (2 to 9 atoms): 11 to 33 s each on 8 vCPUs (AMD EPYC).", "r²SCAN+rVV10 single point of a molecule in the DFT code, with a search for lower electronic states, 2 runs (2 to 9 atoms): 20 to 40 s each on 8 vCPUs (AMD EPYC).", "search for a layer's weakest molecule with the learned potential PET-MAD and D3(BJ) (172 atoms): 92 s on 16 vCPUs (AMD EPYC).", "rev-vdW-DF2 single point, with a search for lower electronic states, 12 runs (100 to 180 atoms): 485 to 4,168 s each on 16 vCPUs (AMD EPYC, Intel Xeon).", "optB88-vdW single point, with a search for lower electronic states, 12 runs (100 to 180 atoms): 553 to 3,180 s each on 16 vCPUs (AMD EPYC, Intel Xeon).", "RPBE single point, with a search for lower electronic states, 12 runs (100 to 180 atoms): 741 to 3,617 s each on 16 vCPUs (AMD EPYC, Intel Xeon).", "rev-vdW-DF2 single point of a molecule in the DFT code, with a search for lower electronic states, 2 runs (2 to 9 atoms): 18 to 30 s each on 8 vCPUs (AMD EPYC).", "optB88-vdW single point of a molecule in the DFT code, with a search for lower electronic states, 2 runs (2 to 9 atoms): 16 to 35 s each on 8 vCPUs (AMD EPYC).", "RPBE single point of a molecule in the DFT code, with a search for lower electronic states, 2 runs (2 to 9 atoms): 9 to 17 s each on 8 vCPUs (AMD EPYC, Intel Xeon).", "r²SCAN+rVV10 single point, with a search for lower electronic states, 3 runs (100 to 172 atoms): 716 to 1,864 s each on 32 vCPUs (AMD EPYC, Intel Xeon)."]}